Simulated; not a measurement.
{"formula": "MgH2", "space_group": "P4_2/mnm", "property": "an insulator's quasiparticle gap, with spin–orbit coupling", "method": {"name": "G₀W₀ with spin–orbit coupling, starting from the crystal as relaxed in r²SCAN", "program": "dft", "run_in": "G₀W₀ from r²SCAN", "as_run": ["G₀W₀ from r²SCAN, by the DFT code, on the structure that r²SCAN relaxed in the DFT code, with the screening's full dependence on frequency and without phonons."], "in_general": "One step of many-body perturbation theory corrects the band edges, usually r²SCAN's. With elements beyond Ni, each then moves as spin–orbit coupling moves it in r²SCAN. Excitons and phonons are left out. On 23 heavy-atom crystals it missed measured gaps by 0.2 eV on average and 0.9 at worst, mostly too wide. Beyond those, CsF's was 0.8 too narrow. Copper's filled d levels make gaps about 1 eV too narrow, probably partly because our basis is incomplete. The DFT code calculates the quasiparticle levels, and r²SCAN's with and without the coupling. Our own scripts extrapolate the first in plane waves and k-points, interpolate them onto the crystal's denser bands, and add the coupling's effect.", "caveats": ["No parameter was fitted to measurement, but r²SCAN is G₀W₀'s usual start here because it came nearest to measured gaps in tests, which may have included this crystal."]}, "notes": ["G₀W₀ from r²SCAN, by the DFT code, on the structure that r²SCAN relaxed in the DFT code, with the screening's full dependence on frequency and without phonons."], "caution": "Some of these results are doubtful; see the notes after them.", "structure": {"cell": {"a": 4.484, "c": 2.997}, "sites": [["Mg", "2a", 0, 0, 0], ["H", "4f", 0.3047, 0.3047, 0]], "relaxed_in": "r²SCAN", "starting_structure": "a measured one from the Crystallography Open Database"}, "values": {"band_gap_by_G₀W₀_in_eV": 6.36, "least_direct_gap_by_G₀W₀_in_eV": 7.26, "excess_of_the_least_direct_gap_over_the_band_gap_by_G₀W₀_in_eV": 0.9}, "notes_on_the_results": {"notes": ["Band gap by G₀W₀: 6.36 eV, indirect, from a point near k = (0.14, 0.14, 0) to a point near k = (0.39, 0.39, 0.5). The least direct gap is 7.26 eV, at a point near k = (0.36, 0.36, 0.5). Here k is in the reciprocal axes of the conventional cell. No atom is heavy enough for spin–orbit coupling to matter, so it wasn't calculated.", "In r²SCAN, G₀W₀'s two edge states lie 4.38 eV apart. With bare exact exchange in place of r²SCAN's exchange and correlation they would lie 11.6 eV apart, so screening takes back 5.3 eV. The quasiparticles' weights Z are 0.79 at the top and 0.83 at the bottom.", "Convergence: 128 k-points, with the screening and the empty bands cut off at 100 eV, give an unconverged 6.11 eV. Extrapolating the mesh, from 64 and 128 points, changes that by +0.01 eV. Extrapolating the basis, by runs with harder PAW files and cutoffs of up to 400 eV on a coarser mesh, and by a remainder that is fitted to higher cutoffs in small cells, changes it by +0.24 eV. An edge lies between the mesh's points, where the correction is interpolated. The numerical error is about ±0.06 eV, mostly from the basis."], "on_the_method": {"caveats": ["An edge lies between the mesh's points, where the correction is interpolated. The numerical error is about ±0.06 eV, mostly from the basis."], "uncertainty_of_the_calculation": {"band gap": "0.06 eV"}}}, "run_times": {"this_calculation": ["G₀W₀@r²SCAN quasiparticle energies with their ground state, 6 runs (6 atoms): from 9 s (8 k-points, 149 bands, 100 eV screening cutoff) to 5.9 min (8 k-points, 1,107 bands, 400 eV screening cutoff) on 4 vCPUs, summing to 9.3 min.", "r²SCAN single point with band energies (6 atoms, 144 k-points, bands at 22 k-points): 1 s on 4 vCPUs (AMD EPYC).", "Together these used 37 vCPU-minutes."]}}